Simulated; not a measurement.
{"formula": "NiPtAu2", "space_group": "P4mm", "property": "Bader charges", "method": {"name": "r²SCAN, with Bader's analysis of the density", "program": "our DFT code", "known_error": "In our tests on over 100 crystals, our DFT code's and VASP's mean charges of an element differed by 0.01 e in the median, and by about 0.3 e at most, in perchlorates, where our DFT code's match a calculation with all the electrons."}, "notes": ["Sites are numbered by element in the order of the structure's list, and are given only where an element's atoms differ by 0.05 e or more.", "A Bader charge is not an oxidation state: in a salt it's usually smaller, and in an alloy it also counts how the atoms share the space.", "Our own script averages the atoms' charges, and gives any maximum of the density on a bond between two like atoms of a non-metal or metalloid to those atoms.", "Electrons between the atoms, as in an electride, count as an atom's unless the density has a maximum there.", "The values leave out spin–orbit coupling.", "The remaining notes are on the crystal's structure and ground state.", "r²SCAN can give a metal moments that are too large, or that the real one lacks, and can choose the wrong order."], "caution": "The crystal's structure or ground state is in some doubt; see the notes after the results.", "structure": {"cell": {"a": 2.818, "c": 7.71}, "sites": [["Ni", "1a", 0, 0, 0], ["Pt", "1b", 0.5, 0.5, 0.2095], ["Au", "1a", 0, 0, 0.4823], ["Au", "1b", 0.5, 0.5, 0.7669]], "relaxed_in": "r²SCAN", "starting_structure": "a calculated one from the Alexandria database"}, "values": {"mean_charges_e": {"Ni": 0.46, "Pt": -0.27, "Au": -0.1}, "charges_of_unlike_sites_e": {"Au1": -0.01, "Au2": -0.18}, "mean_basin_volumes_Å3": {"Ni": 10.1, "Pt": 16.7, "Au": 17.2}}, "ground_state": {"method": "r²SCAN", "program": "our DFT code", "energy_above_hull_meV_per_atom": 69, "magnetic_order": "antiferromagnetic", "kind_of_order_is_decided_in_this_method": false}, "notes_on_the_results": {"notes": ["The remaining notes are on the crystal's structure and ground state.", "The magnetic order is undecided, since the lowest states are too close to rank with confidence."]}, "run_times": {"this_property": ["Our DFT code, r²SCAN single point with Bader charges (8 atoms, 1,728 k-points, spin-polarised): 78 s on 16 vCPUs (AMD EPYC)."]}}